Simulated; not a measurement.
{"formula": "SnW2O8", "space_group": "P2/c", "property": "Seebeck coefficient against doping and temperature", "of": {"carriers": "electrons"}, "method": {"name": "Boltzmann equation at a constant relaxation time, on HSE06's bands with spin–orbit coupling, as our own script fitted them to its levels and r²SCAN's", "program": "The DFT code and BoltzTraP2 26.3.1", "known_error": "In our only tests with gaps over 1 eV in r²SCAN, on three oxides and TiCoSb, whose gaps reach 2.2 eV, it fell short of all 14 measured coefficients, typically by a third. Our checks add no k-points between the lines that a note describes, so a value can occasionally be off by several times what they show, above all where many bands cross near an edge, as in a supercell."}, "notes": ["Each mass is that of one parabolic band with as many electrons and the same conductivity or Seebeck coefficient.", "The values without an axis are for grains of all orientations side by side. In so low a symmetry the axes are the conductivity's principal ones, which are found anew at each doping and temperature.", "While one sign of carrier conducts, the coefficient depends on how the relaxation time changes with energy, and not on its length. The second set of values has scattering in proportion to the density of states, which in doped crystals missed measurements by more, nearly always falling short, and sometimes had the wrong sign.", "Doping only moves the Fermi level in the static crystal's bands, which is crude at 10²¹ per cm³. Phonon drag and polarons are left out, and whether the crystal can be so doped or so heated isn't calculated.", "The remaining notes are on the crystal's structure and ground state.", "In a wide-gap oxide of Ti, V, Nb, Ta, Mo or W, the gap in r²SCAN is typically 0 to 15% below the measured edge of absorption, by our tests."], "structure": {"cell": {"a": 4.945, "b": 5.819, "c": 10.592, "beta": 117.32}, "sites": [["Sn", "2e", 0, 0.1704, 0.25], ["W", "4g", 0.2228, 0.3216, 0.9844], ["O", "4g", 0.1675, 0.3926, 0.6118], ["O", "4g", 0.2199, 0.157, 0.129], ["O", "4g", 0.2574, 0.0999, 0.8769], ["O", "4g", 0.3194, 0.3963, 0.3948]], "relaxed_in": "r²SCAN", "starting_structure": "a calculated one from the Alexandria database"}, "values": {"net_doping_per_cm3": [1e+18, 1e+19, 1e+20, 1e+21], "seebeck_coefficient_microvolt_per_K": {"300 K": [-472, -277, -112, -40], "600 K": [-577, -380, -198, -73], "900 K": [-645, -448, -258, -104]}, "seebeck_coefficient_with_scattering_by_density_of_states_microvolt_per_K": {"300 K": [-422, -228, -66, -4], "600 K": [-505, -308, -122, -3], "900 K": [-561, -363, -171, -21]}, "seebeck_coefficient_by_axis_microvolt_per_K": {"best conducting": {"300 K": [-473, -279, -115, -55], "600 K": [-588, -391, -212, -91], "900 K": [-663, -466, -277, -119]}, "second": {"300 K": [-469, -274, -106, -40], "600 K": [-580, -384, -202, -70], "900 K": [-647, -449, -258, -100]}, "third": {"300 K": [-472, -278, -114, -3], "600 K": [-560, -363, -176, -33], "900 K": [-616, -418, -226, -72]}}, "conductivity_over_relaxation_time_1e18_per_ohm_m_s": {"300 K": [0.032, 0.32, 3.0, 20], "600 K": [0.029, 0.28, 2.7, 18], "900 K": [0.024, 0.23, 2.2, 16]}, "conductivity_over_relaxation_time_by_axis_1e18_per_ohm_m_s": {"best conducting": {"300 K": [0.036, 0.36, 3.4, 29], "600 K": [0.033, 0.33, 3.2, 27], "900 K": [0.029, 0.29, 2.8, 23]}, "second": {"300 K": [0.032, 0.31, 2.9, 19], "600 K": [0.026, 0.26, 2.5, 17], "900 K": [0.022, 0.22, 2.1, 15]}, "third": {"300 K": [0.029, 0.29, 2.8, 12], "600 K": [0.026, 0.26, 2.4, 11], "900 K": [0.019, 0.19, 1.8, 9.2]}}, "fermi_level_above_the_conduction_band_bottom_eV": {"300 K": [-0.08, -0.01, 0.08, 0.28], "600 K": [-0.21, -0.09, 0.05, 0.27], "900 K": [-0.38, -0.21, -0.01, 0.24]}, "conductivity_mass_in_electron_masses": {"300 K": [0.88, 0.88, 0.93, 1.4], "600 K": [0.99, 0.99, 1.0, 1.6], "900 K": [1.2, 1.2, 1.3, 1.8]}, "seebeck_mass_in_electron_masses": {"300 K": [0.84, 0.85, 0.89, 1.3], "600 K": [0.95, 0.96, 1.0, 1.3], "900 K": [1.1, 1.1, 1.1, 1.2]}, "highest_power_factor_over_relaxation_time_1e10_W_per_m_K2_s": {"300 K": 4.3, "600 K": 12, "900 K": 20}, "doping_at_that_power_factor_per_cm3": {"300 K": 5e+20, "600 K": 4e+20, "900 K": 4e+20}, "seebeck_coefficient_at_that_power_factor_microvolt_per_K": {"300 K": -60, "600 K": -121, "900 K": -154}, "with_a_coefficient_of_at_least_100_microvolt_per_K": {"highest_power_factor_over_relaxation_time_1e10_W_per_m_K2_s": {"300 K": 3.8}, "doping_at_that_power_factor_per_cm3": {"300 K": 9e+19}, "seebeck_coefficient_at_that_power_factor_microvolt_per_K": {"300 K": -118}}, "gap_of_these_bands_eV": 4.29}, "ground_state": {"method": "r²SCAN", "program": "dft", "energy_above_hull_meV_per_atom": 67, "magnetic_order": "none"}, "notes_on_the_results": {"notes": ["The bands are r²SCAN's, corrected by a fit to HSE06's own levels at 38 k-points. Near the edges the fit misses a point that is left out of it by about 6 meV, on average.", "The bands have a gap of 4.29 eV, against a gap of 3.31 eV in r²SCAN with spin–orbit coupling.", "Within 0.3 eV of their bottom, the conduction bands have minima at the zone-boundary point k = (0.5, 0, 0) (one valley) and at the zone-boundary point k = (0.5, 0.5, 0) (one valley, 0.17 eV higher). Here k is in the reciprocal axes of the conventional cell. Valleys with a barrier of under 15 meV between them count as one. Where two bands cross, the interpolation can make the crossing look like a valley.", "The sums count the calculated bands' states within 1.2 eV of the band edges, with BoltzTraP2's limit on the Fermi function's argument (fd._FD_XMAX) set to 60. For the second set, our script finds the mean squared velocity at each energy in bins of 0.005 meV, on up to eight randomly shifted k-meshes.", "BoltzTraP2 interpolated the bands from 502 k-points that symmetry leaves distinct, and misses further points near the edges by about 1 meV. The crystal's lattice planes lie up to 9.4 Å apart, so each k-point near a band edge was put on a line of 12 across the zone, at right angles to those planes. As a check, the sums were repeated with lines of half as many, and with a Fourier series that is smoother from one line to the next, each time with other random shifts. That changes the given tables of Seebeck coefficients and conductivities by 3% or less, with a coefficient's size taken as at least 86 μV/K and at most 500.", "The highest power factor is sought among the dopings of 10¹⁷ to 10²¹ per cm³ that give the coefficient the carriers' own sign, and leave the Fermi level within 0.5 eV of the gap. At 300 K its coefficient is under 100 μV/K in size, so the carriers' own conduction of heat would leave a poor thermoelectric."]}, "run_times": {"this_property": ["r²SCAN+SOC single point with band energies, 6 runs (22 atoms, 36 k-points): from 15 s (bands at 8 k-points) to 49 s (bands at 79 k-points) on 16 vCPUs (AMD EPYC), summing to 3.0 min.", "Gaussian-process model of a hybrid's correction to the bands, 3 runs: 1 to 2 s each on 4 vCPUs (AMD EPYC), summing to 5 s.", "HSE06+SOC single point with band energies, 4 runs (22 atoms, 18 k-points, light settings): from 61 s to 81 s (both of those: bands at 6 k-points) on 32 vCPUs (AMD EPYC), summing to 4.6 min.", "r²SCAN+SOC single point with band energies, 4 runs (22 atoms, 36 k-points): from 53 s (bands at 82 k-points) to 1.9 min (bands at 81 k-points) on 16 vCPUs (Intel Xeon), summing to 5.8 min.", "BoltzTraP2, band interpolation and Boltzmann transport, 3 runs (22 atoms, 18 bands): from 21 s to 23 s (both of those: 502 irreducible k-points) on 4 vCPUs (Intel Xeon), summing to 66 s.", "BoltzTraP2, band interpolation and search for valleys (22 atoms, 18 bands, 183 irreducible k-points): 3 s on 4 vCPUs (Intel Xeon).", "Together these used 4.9 vCPU-hours."]}}